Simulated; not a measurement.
{"formula": "TiPdPtIn", "space_group": "F-43m", "property": "plasma frequency and Fermi velocity", "method": {"name": "r²SCAN", "program": "The DFT code and BoltzTraP2 26.3.1", "known_error": "In our tests on 28 metals, its plasma frequencies missed the measured ones by 13% in the median and were mostly too high, most of all in the magnets Fe and FeSn, at 1.7 and 2.6 times the measured."}, "notes": ["BoltzTraP2 interpolated the bands from 120 irreducible k-points. The sums over the Fermi surface are at 300 K, without spin–orbit coupling. The plasma frequency is Drude's, unscreened. All electrons are taken to have one mean free path λ, which isn't calculated. Correlations that make electrons heavier are left out."], "values": {"plasma_frequency_eV": 3.99, "rms_fermi_velocity_1e5_m_per_s": 3.6, "resistivity_times_mean_free_path_1e-16_ohm_m2": 11.8}, "structure": {"cell": {"a": 6.414}, "sites": [["Ti", "4a", 0, 0, 0], ["Pd", "4c", 0.25, 0.25, 0.25], ["Pt", "4d", 0.75, 0.75, 0.75], ["In", "4b", 0.5, 0.5, 0.5]], "relaxed_in": "r²SCAN", "starting_structure": "a calculated one from the Alexandria database"}, "ground_state": {"method": "r²SCAN", "program": "dft", "energy_above_hull_meV_per_atom": 70, "magnetic_order": "none"}, "notes_on_the_results": {"notes": ["On their own k-mesh, these sums have 0.77 states per eV and atom at the Fermi level."]}, "run_times": {"this_property": ["r²SCAN single point with band energies, 3 runs (4 atoms, 9×9×9 k-mesh): from 8 s (bands at 47 k-points) to 20 s (bands at 320 k-points) on 4 vCPUs, summing to 41 s.", "BoltzTraP2, band interpolation and Boltzmann transport, 2 runs (4 atoms, 5 bands): 5 s (47 irreducible k-points) and 5 s (120 irreducible k-points) on 4 vCPUs (AMD EPYC).", "Together these used 3.4 vCPU-minutes."]}}